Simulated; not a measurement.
{"formula": "NpH2", "space_group": "Fm-3m", "property": "surface energy and work function", "of": {"face": "(1 0 0)", "terminations": ["2 H, with Np at 1.37 Å beneath it as cut", "Np, with 2 H at 1.35 Å beneath it as cut"]}, "method": {"name": "r²SCAN on a slab", "program": "dft", "known_error": "In our r²SCAN tests on four faces of Fe and Ni, work functions were 0.25 to 1.0 eV too low, and Fe's mean surface energy matched measurement; other magnets' are untested."}, "notes": ["The slab was started in the crystal's magnetic order, and no other was tried at the face.", "Its f electrons can settle in other orbitals than the crystal's, which isn't checked directly. In our tests that moved a metal's surface energy by about 0.1 J/m², and made an oxide's far too high.", "The surface stress is rough: in our test on one face of a metal, it went from 0.8 to 1.9 N/m with the mesh and the thickness.", "The moments are sizes, for each element's outermost atoms, however deep those lie. Each is within a sphere whose radius is about 0.4 of its atom's shortest bond, so a change in that bond at the face changes the value by that alone.", "The cut breaks 28.5 Np–H (2.32 Å) bonds per nm², for the two new faces together.", "The slab's two sides differ, so its energy and stress are their means, and any pair of numbers is in the order of the terminations.", "The slab is bare and stoichiometric. A learned potential (PET-OMat) chose its cut and starting positions, from which r²SCAN relaxed it, with its middle held. A reconstruction may have been missed, and no other thickness was tried.", "The values leave out spin–orbit coupling.", "The remaining notes are on the crystal's structure and ground state.", "A real form can lie above another if it is made at high pressure or temperature. DFT can also misrank two forms, as r²SCAN puts rutile above anatase, and hcp Co above bcc.", "A partly filled 5f shell has several states in r²SCAN, and a calculation can end in one that is up to 0.1 eV per atom above the lowest, with another gap and another ranking of the magnetic orders. In our tests, r²SCAN's volumes for metals with moments on uranium, plutonium or americium ran from 6% too small to 15% too large.", "The ground state's moments on neptunium are the spins alone, without the orbital moments that spin–orbit coupling brings. The real moments on neptunium, and their order, may be quite different, and in many such metals they vanish.", "DFT can miss strong correlation in the 5f bands of neptunium, so the real states at the Fermi level may be quite different.", "r²SCAN can give a metal moments that are too large, or that the real one lacks, and can choose the wrong order."], "caution": "Some of these results are doubtful; see the notes after them.", "values": {"mean_surface_energy_J_per_m2": 1.54, "work_function_eV": [3.54, 3.31], "mean_tensile_surface_stress_averaged_over_directions_N_per_m": 1.5, "outer_atoms_move_out_from_slab_middle_A": [{"H": {"least": -1.56, "greatest": -0.1}}, {"Np": -0.1}], "moment_within_spheres_of_topmost_atoms_μB": [{"Np": 3.29}, {"Np": 3.38}], "their_moment_within_spheres_in_the_crystal_μB": [{"Np": 3.26}, {"Np": 3.26}]}, "structure": {"cell": {"a": 5.34}, "sites": [["Np", "4a", 0, 0, 0], ["H", "8c", 0.25, 0.25, 0.25]], "relaxed_in": "r²SCAN", "starting_structure": "a calculated one from the Materials Project", "slab": {"atoms": 24, "thickness_A": 10.8, "surface_cell": {"a": 3.75, "b": 7.49, "gamma": 90.0}}}, "ground_state": {"method": "r²SCAN", "program": "dft", "energy_above_hull_meV_per_atom": 20, "magnetic_order": "antiferromagnetic"}, "notes_on_the_results": {"notes": ["Relaxing forms new Np–H bonds of 2.50 Å in place of severed ones.", "It moves H atoms by up to 2.4 Å, so the values are of a face that has rearranged, and may no longer end as it was cut.", "The final run lies 0.08 J/m² above the end of the relaxation, so it may be in another state of its spins or orbitals, in which the atoms weren't relaxed.", "Another cut of this face gives 1.7 J/m².", "The remaining notes are on the crystal's structure and ground state.", "The crystal lies 20 meV per atom above another structure of this formula, one built by analogy with a form of ThH₂, in space group Fm-3m too but with its atoms arranged differently.", "In its magnetic order, a distortion strains the crystal by up to 1.5%, which is averaged out in the structure that is given.", "Spin–orbit coupling takes the ground state's density of states at the Fermi level from 0.28 to 0.35 per eV per atom."]}, "run_times": {"this_property": ["The learned potential PET-OMat, first guess at the structure, which DFT may not use (12 atoms): 11 s on 4 vCPUs (Intel Xeon).", "The learned potential PET-OMat, screening and relaxations of candidate slabs, 4 runs: from 53 s (at most 96 atoms, 1 face) to 2.9 min (at most 96 atoms, 6 faces) on 16 vCPUs, summing to 6.8 min.", "r²SCAN relaxation in a fixed cell, 5 runs (spin-polarised, cell with vacuum): from 1.7 min (12 atoms, 100 k-points, 6 steps) to 28 min (36 atoms, 40 k-points, 6 steps) on 16 vCPUs (AMD EPYC), summing to 76 min.", "r²SCAN single point, 8 runs (spin-polarised): from 27 s (12 atoms, 1,350 k-points) to 11 min (48 atoms, 75 k-points, cell with vacuum) on 16 vCPUs (AMD EPYC), summing to 29 min.", "r²SCAN single point (36 atoms, 75 k-points, spin-polarised, cell with vacuum): 6.4 min on 32 vCPUs (AMD EPYC).", "Together these used 33 vCPU-hours.", "These runs were for 5 cuts of its faces together."]}}